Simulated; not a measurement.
{"formula": "LaTa3O9", "space_group": "C2/m", "property": "point defect", "of": {"defect": "Mg on La's site"}, "method": {"name": "DD-RSH-CAM supercell at one k-point, with the atoms held where r²SCAN left them after a search in PBEsol, and corrected for its size", "program": "VASP 6.6.1, with our DFT code for the band gap and the permittivities, and pydefect 0.10.1 for the correction", "known_error": "Four deep acceptors' levels were 0.4 to 1.2 eV deeper than measured."}, "notes": ["Charges from +1 to −1 were calculated, in a supercell of 78 atoms whose images lie 9.7 Å apart. There, at one mean-value k-point, away from Γ, VASP relaxed nine defect structures with PBEsol, and then, with r²SCAN, the best at each charge that the defect held. A relaxation stops, often at its first step in the second functional, once it is predicted to gain under 4 meV more in the first or 8 meV in the second, and that gain is counted. One that runs out of steps may have up to 50 meV left. The size correction (after Kumagai and Oba) uses a static permittivity of 58 to 131 by axis.", "This Mg has no valence electron left to give once the defect's charge is −1, so at +1 the further holes are on the host's atoms. Only the nearest neighbours are listed, so longer bonds may be left out.", "The remaining notes are on the crystal's structure and ground state.", "The gap in r²SCAN is typically 20 to 30% too narrow, by our tests."], "caution": "Some of these results are doubtful; see the notes after them.", "values": {"host_band_gap_eV": 4.93, "stable_charges": [1, 0, -1], "transition_levels": [{"charges": "+1/0", "above_valence_band_eV": 1.44, "below_conduction_band_eV": 3.49}, {"charges": "0/-1", "above_valence_band_eV": 1.85, "below_conduction_band_eV": 3.08}]}, "structure": {"cell": {"a": 16.651, "b": 5.541, "c": 9.689, "beta": 125.02}, "sites": [["La", "4i", 0.1681, 0, 0.0008], ["Ta", "4i", 0.0846, 0, 0.2518], ["Ta", "4i", 0.2473, 0, 0.734], ["Ta", "4i", 0.424, 0, 0.26], ["O", "2a", 0, 0, 0], ["O", "2d", 0, 0.5, 0.5], ["O", "4i", 0.1656, 0, 0.4963], ["O", "4i", 0.3248, 0, 0.0004], ["O", "8j", 0.0091, 0.2406, 0.7673], ["O", "8j", 0.165, 0.2412, 0.233], ["O", "8j", 0.1734, 0.2495, 0.7703]], "relaxed_in": "r²SCAN", "starting_structure": "a calculated one from the Materials Project"}, "ground_state": {"method": "r²SCAN", "program": "our DFT code", "energy_above_hull_meV_per_atom": 16, "magnetic_order": "none"}, "notes_on_the_results": {"notes": ["VASP then ran DD-RSH-CAM on four of the defect's structures and on the perfect cell, with the atoms held. Those are the states that were stable in r²SCAN or might become so, and the hybrid hasn't tested any other charge. The valence-band top is the perfect cell's highest level, moved by r²SCAN's step from its k-point to the true top, and the gap of 4.9 eV is DD-RSH-CAM's by our DFT code. These values leave out spin–orbit coupling, which narrows the ground state's gap by 0.05 eV. DD-RSH-CAM's share of exact exchange falls from 100% at short range to 21% at long range, which is the inverse of the crystal's electronic permittivity, and is half way between at 0.4 Å. Where a band edge is made of d levels whose shell isn't full, DD-RSH-CAM's gap can be far too wide: by 1 to 3 eV in the monoxides from MnO to NiO (Liu et al., 2020, J. Phys.: Condens. Matter 32, 015502). In our tests it is 0.7 eV too wide in TiO₂, whose shell is empty, and in LiCoO₂, whose cobalt has no moment, it is 6.5 eV where HSE06 gives 4.2.", "As the Fermi level rises through the gap, the defect's charge goes from +1 to 0, then −1. (+1/0) lies 1.44 eV above the valence-band top and 3.49 eV below the conduction-band bottom. (0/−1) lies 1.85 eV above the valence-band top and 3.08 eV below the conduction-band bottom.", "Counting from the valence-band top, the study from r²SCAN's energies, in HSE06's gap of 3.8 eV, has (+1/−1) at 0.76 eV. That puts (+1/−1) 3.03 eV below HSE06's conduction-band bottom.", "At a charge of −1, it has 5 O at 2.10 to 2.13 Å, where La had 12 O at 2.61 to 2.79 Å (of which 7 O are now 3.09 to 3.68 Å away), and lies 0.8 Å off the site. At a charge of 0, with one unpaired electron and 74% of the atoms' spin on one O, it has 4 O at 2.03 Å, where La had 12 O at 2.61 to 2.79 Å (of which 8 O are now 2.94 to 3.39 Å away), and lies 0.9 Å off the site. At a charge of +1, it has 6 O at 2.08 to 2.78 Å, where La had 12 O at 2.61 to 2.79 Å (of which 6 O are now 3.02 to 3.48 Å away), and lies 0.8 Å off the site, and one O atom has moved 1.3 Å towards the defect's site, and two O have formed a bond of 1.52 Å.", "At a charge of +1, DD-RSH-CAM leaves a force of 1.6 eV/Å, net of any in the perfect cell, on an atom, so that state might gain up to some tenths of an eV by relaxing.", "In the study in r²SCAN, the last hole at a charge of +1 is bound hardly more deeply, if at all, than one that traps itself in the perfect crystal, which gains 0.82 eV with its self-interaction avoided. So it may belong or pass to the host, and that charge may not be stable.", "The remaining notes are on the crystal's structure and ground state.", "The crystal lies 16 meV per atom above another structure of this formula, one built by analogy with a form of PrTa₃O₉, in space group P2_1/m.", "Another structure of this formula, a measured one (COD 1540895) in space group Pnma, lies 12 meV per atom below the crystal."]}, "run_times": {"this_property": ["Our DFT code, r²SCAN DFPT permittivity and Born charges with their ground state (26 atoms, 36 k-points, further k-points of its own for the field's response): 63 s on 16 vCPUs (AMD EPYC).", "Our DFT code, RPA@r²SCAN dielectric matrix at one q-point with its ground state (26 atoms, 3 k-points, 1,527 empty bands, 150 eV screening cutoff): 52 s on 16 vCPUs (AMD EPYC).", "Our DFT code, DD-RSH-CAM single point (26 atoms, 36 k-points): 3.9 min on 16 vCPUs (AMD EPYC).", "Our DFT code, DD-RSH-CAM's screened stand-in single point with band energies (26 atoms, 36 k-points, bands at 4 k-points): 5.2 min on 16 vCPUs (AMD EPYC).", "Our DFT code, r²SCAN single point (26 atoms, 36 k-points): 16 s on 4 vCPUs (AMD EPYC).", "Our DFT code, HSE06 single point with band energies (26 atoms, 36 k-points, bands at 4 k-points): 4.8 min on 16 vCPUs (AMD EPYC).", "Our DFT code, r²SCAN single point with band energies (26 atoms, 72 k-points, bands at 4 k-points): 10 s on 16 vCPUs (AMD EPYC).", "Our DFT code, r²SCAN DFPT Γ-point phonons, permittivity and Born charges with their ground state (26 atoms, 36 k-points, further k-points of its own for the field's response): 1.9 min on 16 vCPUs (AMD EPYC).", "Our DFT code, r²SCAN DFPT Γ-point phonons with their ground state (26 atoms, 108 k-points): 2.4 min on 16 vCPUs (AMD EPYC).", "pydefect, finite-size charge corrections, 20 runs: 2 to 4 s each on 4 vCPUs (AMD EPYC), summing to 47 s.", "Its runs, timed or not, include those on the perfect crystal, and the semilocal search for the defect's structures."]}}